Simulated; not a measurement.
{"formula": "MgRh2Sb", "space_group": "P4/mmm", "property": "optical response and colour of a metal", "method": {"name": "r²SCAN", "program": "dft", "known_error": "In our tests on 21 metals, its reflectance near 633 nm missed the measured one by 4 percentage points in the median, but by 19 to 28 in copper, TiN and AuAl₂, and in an earlier test by 38 in VN."}, "notes": ["The spectrum is that of independent particles, without local fields or spin–orbit coupling. The free electrons' damping isn't calculated, but taken as 0.1 eV. The transitions between bands are smeared by 0.1 eV, and their lifetimes, which would smooth peaks and dips, are left out.", "A reflectance is a flat surface's at normal incidence, and the colour is that of its mirror reflection in daylight. They and ε are means over polarisations. The film is free-standing and has that mean ε, and the sunlight is AM1.5G. The sphere is far smaller than the wavelength, and a value for a range is a mean over photon energy. The dip is the lowest clear local minimum from 390 to 750 nm, and its place is only rough.", "The lowest plasmon is taken as the first energy at which ε₁ rises through zero with an ε₂ under 2, or under 5 if that zero is sharp. The strongest peak of energy loss can lie far higher. Over 8 eV ε₁ often grazes zero, so the plasmon can be many eV wide, and another zero could have counted. Its energy hasn't been tested against measurement."], "caution": "The crystal's structure or ground state is in some doubt; see the notes after the results.", "values": {"unscreened_plasma_energy_of_free_electrons_eV": 5.88, "least_unscreened_plasma_energy_over_polarisations_eV": 4.74, "polarisation_of_plasmon_and_onset": "along c", "lowest_plasmon_eV": 17.8, "interband_onset_eV": null, "reflectance_percent": {"450 nm": 54, "550 nm": 49, "633 nm": 52, "650 nm": 53}, "permittivity_at_633_nm": {"ε1": 0.88, "ε2": 16}, "dip_in_reflectance": {"wavelength_nm": 540, "reflectance_percent": 49}, "interband_ε2": {"0.5 eV": 20, "0.75 eV": 24, "1 eV": 16, "1.25 eV": 19, "1.5 eV": 16, "2 eV": 15, "3 eV": 11, "5 eV": 7.0}, "colour_CIELAB": {"L*": 76, "a*": 3, "b*": -3, "C*": 4}, "sunlight_absorbed_by_an_opaque_piece_percent": 42, "daylight_through_a_10_nm_film_percent": 27, "width_of_hyperbolic_range_eV": 0.0, "absorption_of_a_small_sphere_in_water_um2_per_um3": {"400 to 700 nm": 17, "700 to 1350 nm": 6.1}, "mean_interband_ε2_from_800_to_2500_nm": 19}, "structure": {"cell": {"a": 4.222, "c": 3.536}, "sites": [["Mg", "1a", 0, 0, 0], ["Rh", "2e", 0, 0.5, 0.5], ["Sb", "1c", 0.5, 0.5, 0]], "relaxed_in": "r²SCAN", "starting_structure": "a calculated one from the Open Quantum Materials Database"}, "ground_state": {"method": "r²SCAN", "program": "dft", "energy_above_hull_meV_per_atom": 55, "magnetic_order": "none"}, "notes_on_the_results": {"notes": ["The free electrons' plasma energy is 5.88 eV (4.7 across c and 7.7 along c). The plasmon is given for light polarised along c, where the crystal conducts best. That polarisation's ε₁ first rises through zero at 2.60 eV, but with an ε₂ of 15 that is too damped to count as a plasmon. The lowest zero that is sharp, or has little loss, is the plasmon at 17.80 eV.", "Up to 8 eV, the mean ε₂ of the transitions between bands has a local peak of 25 at 0.7 eV. For light polarised along c, the ε₂ of the transitions between bands is already over 1 at 0.3 eV, the lowest energy that is looked at, so no onset is given. A clear window, in which it stays under 1 just above the plasmon, is looked for only where the plasmon lies under 5 eV.", "At 633 nm, by axis, ε is 5.1 + 18i across c and −7.6 + 12i along c. Depending on the polarisation, it reflects 48% across c and 62% along c, a contrast of 14 points.", "The absorption of a small sphere of it in water has no strong, clear peak between 0.5 and 5 eV, but rises to 50 μm² per μm³ by 5 eV. The sphere's plasmon needs ε₁ near −3.5 and a small ε₂.", "From 5.94 eV to 8 eV, the highest that is looked at, ε₁ is negative for one polarisation and positive for another, and that is the widest of several such stretches. But to count as hyperbolic it has to be larger in size than ε₂ in both, and no such range is 0.05 eV wide. Within that stretch it comes nearest at 7.12 eV, where ε is 1.4 + 6.1i across c and −1.5 + 5.5i along c.", "The remaining notes are on the crystal's structure and ground state.", "Another structure of this formula, one from Alexandria in space group I4/mmm, lies 10 meV per atom below the crystal."]}, "run_times": {"this_property": ["r²SCAN single point with independent-particle optics (4 atoms, 900 k-points, 225-point k-mesh for the optics, 61 bands, k·p interpolation between the k-points): 44 s on 4 vCPUs (Intel Xeon)."]}}